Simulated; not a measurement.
{"material": "amorphous B₅₄C₄₆ at 1.868 g/cm³", "nominal_atomic_percent": {"B": 54.0, "C": 46.0}, "how_its_cells_were_made": "Learned potentials (NEPs) cooled 6 melts of about 100 atoms (starting temperature 2900 to 3400 K) at 6.3 to 7.5 K/ps, at the stated density. Of several coolings of each, the amorphous one of lowest energy was annealed by the learned potential PET-MAD. The amorphous ones were 6 from NEP89. VASP, in r²SCAN+rVV10 without spin, then relaxed each glass's atoms at 0 K. Springs hindered gas molecules from forming while it was hot. The density is an input. So fast a quench leaves far more dangling bonds than a real film has, and the composition may really crystallise or unmix.", "cell": "Number 6 of 6. One cell's values scatter about the glass's.", "atoms_in_the_cell": {"B": 54, "C": 46}, "structure": {"method": "A learned potential's quench, last relaxed in r²SCAN+rVV10 by our DFT code.", "cubic_cell_side_angstrom": 10.033, "positions_angstrom": {"B": [[5.46, 3.03, 0.44], [2.24, 9.36, 9.75], [6.07, 8.91, 0.08], [5.97, 4.34, 3.65], [9.76, 3.25, 8.55], [0.41, 9.73, 9.77], [2.01, 8.22, 6.76], [9.51, 4.49, 9.62], [3.81, 6.64, 8.78], [8.6, 5.98, 9.4], [1.88, 4.93, 0.68], [0.66, 9.37, 4.58], [7.02, 0.49, 5.83], [5.91, 7.26, 0.62], [6.18, 6.1, 5.34], [7.03, 6.41, 7.93], [7.29, 6.37, 2.48], [5.29, 5.96, 2.69], [2.18, 6.84, 9.36], [3.79, 5.09, 4.66], [8.78, 6.66, 6.07], [8.13, 1.79, 0.84], [5.42, 2.49, 5.21], [2.84, 9.21, 1.31], [5.31, 4.61, 6.87], [4.13, 5.74, 0.3], [9.46, 7.42, 8.57], [5.89, 7.55, 8.83], [9.27, 7.38, 0.34], [7.88, 8.78, 3.66], [0.75, 5.75, 1.93], [6.39, 4.34, 9.71], [3.92, 8.32, 7.28], [8.13, 8.72, 0.9], [6.24, 1.41, 0.23], [0.74, 8.38, 2.11], [0.24, 4.26, 1.26], [2.97, 2.82, 5.3], [6.08, 2.44, 7.66], [2.96, 1.9, 0.2], [6.74, 6.06, 9.62], [3.2, 7.49, 1.44], [0.97, 3.66, 9.88], [2.47, 8.29, 8.45], [7.69, 6.89, 0.92], [3.72, 0.33, 0.28], [1.42, 4.34, 4.01], [0.54, 1.29, 9.05], [1.1, 7.24, 8.07], [6.69, 3.98, 1.29], [7.76, 9.51, 9.33], [0.69, 1.12, 0.82], [7.26, 0.55, 3.29], [8.08, 1.32, 8.17]], "C": [[1.29, 9.6, 1.18], [4.7, 6.99, 7.63], [6.6, 4.97, 2.44], [1.5, 2.18, 9.9], [1.67, 9.39, 5.79], [3.8, 0.74, 6.41], [5.1, 5.61, 4.25], [0.66, 6.81, 4.19], [0.25, 6.7, 5.63], [0.47, 7.13, 1.27], [0.94, 1.77, 4.13], [9.2, 8.81, 9.54], [7.65, 1.08, 9.63], [3.9, 3.13, 0.54], [7.57, 7.24, 3.76], [8.42, 6.78, 7.58], [2.03, 1.67, 5.04], [9.5, 1.89, 8.1], [4.6, 6.7, 1.47], [9.47, 1.74, 1.73], [4.19, 2.15, 6.04], [1.19, 6.91, 6.56], [5.21, 0.17, 0.32], [5.77, 6.02, 6.93], [8.32, 9.56, 2.35], [5.21, 3.17, 6.65], [7.36, 9.88, 4.62], [0.6, 8.13, 3.69], [4.55, 9.75, 7.05], [6.81, 1.09, 7.19], [6.04, 2.78, 3.89], [0.19, 0.61, 3.82], [2.69, 4.23, 4.87], [1.0, 5.7, 3.45], [7.61, 6.6, 5.02], [2.47, 0.52, 5.75], [6.15, 3.03, 9.04], [0.71, 3.04, 3.47], [6.77, 2.43, 1.56], [3.39, 4.4, 0.54], [9.34, 0.62, 2.69], [5.89, 9.92, 7.58], [0.04, 3.04, 2.25], [6.59, 1.94, 2.94], [6.53, 8.99, 8.48], [1.89, 6.66, 0.86]]}}, "density": {"method": "It's an input.", "g_per_cm3": 1.87}, "pressure": {"method": "The static pressure at that density, in r²SCAN+rVV10 by our DFT code.", "known_error": "It was within 1.5 GPa of VASP's in 19 films. It depends on the quench, and isn't a prediction of a deposited film's stress.", "gpa": -4.3}, "thermal_conductivity": {"method": "Calculated by the harmonic theory of Allen and Feldman, in r²SCAN+rVV10 without spin, by our plane-wave PAW DFT code. That relaxed the cell's atoms again at its volume, to 0.003 eV/Å, and found its force constants by perturbation theory, at 500 eV and the k-point (¼, ¼, ¼). They were interpolated to 4×4×4 wavevectors. The long-ranged forces of the Born charges are left out in this cell, where the filled and empty levels at that k-point, which may be a defect's, lie within 0.5 eV, and the levels there are smeared by 0.05 eV. A mode's diffusivity sums its couplings to the others by the heat flux, and we gave that sum's delta function a Gaussian's standard deviation of 2.2 meV, which is four spacings of the lower half of the modes. The modes have Bose–Einstein statistics, and the structure is frozen at every temperature. Anharmonicity, the long free paths of sound waves, any electrons' heat and a film's interfaces are left out.", "known_error": "It failed its check, and can read far too low. For 17 films of silicon nitride, silicon and carbon at room temperature, it gave a median 0.7 of the measured value, and 0.4 to 1.0 for eight in ten. It told them apart no better than one constant does. Hydrogenated silicon came out at a third of the measured value, and a bulk diamond-like carbon at under a tenth. Three carbon films read 0.8 to 1.5 at room temperature, and 0.4 to 0.9 at 100 K.", "cautions": ["Some of these results are doubtful; see the notes after them."], "at_300_k_w_per_m_k": 1.46, "along_x_y_and_z_at_300_k_w_per_m_k": [1.26, 1.75, 1.38], "by_temperature_w_per_m_k": {"100 K": 0.421, "150 K": 0.736, "200 K": 1.03, "250 K": 1.27, "300 K": 1.46, "400 K": 1.73, "500 K": 1.9, "600 K": 2.01}, "notes_on_the_results": {"cautions": ["In this cell, halving or doubling the Gaussian changes the value at 100 K by 15%."]}}, "notes_on_the_results": {"remarks": ["The cells that count have small voids, as 2% of their volume lies over 2.5 Å from any atom."]}, "run_times": ["r²SCAN+rVV10 relaxation, perturbation theory and Allen–Feldman sums in our DFT code (100 atoms): 338 s on 16 vCPUs (AMD EPYC)."]}